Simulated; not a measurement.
{"material": "amorphous Ge₂₁Te₄₅S₃₄", "family": "selector and phase-change alloys", "design": {"base": "Te", "second": "Ge", "second_percent": 21, "third": "S", "third_percent": 34, "fourth": null, "fourth_percent": 0}, "nominal_atomic_percent": {"Ge": 21.0, "S": 34.0, "Te": 45.0}, "method": "One cell of this glass, which learned potentials quenched from the melt and DFT then relaxed. One cell's values scatter about the glass's. The melts were cooled under a load, which was chosen to bring six trial glasses near their measured densities. So fast a quench leaves more disorder than a real glass has, and the composition may really crystallise or unmix. VASP then calculated the cells in r²SCAN+rVV10 at one k-point, without spin. A cell counts as relaxed if no force is over 0.15 eV/Å. A learned potential proposes how the ions follow a strain or a field, and directions in which it slides are pinned. That can leave one cell's modulus a fifth too high. The moduli are Voigt's averages, an upper bound. Neighbours are counted within 0.4 Å of the sum of their covalent radii but not across four-membered rings, and their means are over the atoms. The mean bond length averages each kind of bond's median. The formation energy is from the elements' crystals and molecules, whose runs had their own cutoff and k-meshes, with no correction. The electrons' responses are plain r²SCAN's. The spectrum is of independent electrons on a finer mesh, with the empty bands raised by HSE06's shift. Tauc's line is fitted where α is 100,000 to 400,000 per cm. The index is at 1550 nm, from that spectrum alone. The index leaves out the defects' absorption, below the Tauc gap or under 0.25 eV in r²SCAN. A nearly gapless cell's index can be a fifth from the others'.", "check_against_measurements": {"summary": "Against measurements on chalcogenide films and glasses, this method's mean error, and its root-mean-square error in a change, were: density 3% low and 4% (32 cases, and 1 with no value); Young's modulus 14% low and 20% (32 cases); index 7% high and 11% (18 cases); dielectric constant κ 4% high and 24% (8 cases, and 2 with no value); Tauc gap 22% low and 29% (27 cases). Over amorphous materials of all sorts, they were 1% high and 2% for 50 bond lengths, and 1% high and 13% for 53 coordination numbers. Between like materials the Tauc gap did no better than predicting no change. There were too few cases to judge dielectric constant κ. No formation energy or thermal conductivity was compared.", "properties": {"density": {"bar": "met", "least_change_taken_as_resolved": "10%"}, "Young's modulus": {"bar": "missed, with an error in a change of 20%, against a bar of 13% and 44% for predicting no change", "least_change_taken_as_resolved": "22%"}, "refractive index": {"bar": "missed, with an error in a change of 11%, against a bar of 3.5% and 22% for predicting no change", "least_change_taken_as_resolved": "13%"}, "mean bond length": {"bar": "missed, with an error in a change of 2.7% among films, against a bar of 2% and 22% for predicting no change", "least_change_taken_as_resolved": "4%"}, "mean coordination number": {"bar": "missed, with an error in a change of 13% (15% among films), against a bar of 10% and 69% for predicting no change", "least_change_taken_as_resolved": "17%"}}, "failed": {"Tauc gap, between like materials": "an error in a change of 29%, against a bar of 9% and 24% for predicting no change"}}, "atoms_in_the_cell": {"Ge": 21, "S": 34, "Te": 45}, "density_g_per_cm3": 4.477, "youngs_modulus_gpa": 21.235, "mean_coordination": 2.42, "mean_bond_length_angstrom": 2.458, "formation_energy_ev_per_atom": -0.102, "refractive_index": 3.256, "tauc_gap_ev": 1.11, "bulk_modulus_gpa": 16.319, "shear_modulus_gpa": 8.275, "hse06_gap_between_levels_at_gamma_ev": 0.509, "failures": ["It gave no response to a field. Its gap in r²SCAN is under 0.25 eV, which is too narrow for a finite field."], "structure_from_the_learned_potential": {"cubic_cell_side_angstrom": 14.513, "positions_angstrom": {"Ge": [[0.392, 3.616, 12.307], [9.862, 8.841, 9.728], [7.808, 2.558, 11.019], [11.568, 7.424, 1.21], [10.41, 6.643, 12.488], [3.024, 4.162, 11.288], [6.187, 2.763, 2.552], [10.852, 1.523, 6.127], [6.147, 6.205, 2.837], [6.535, 1.184, 13.989], [11.313, 3.157, 11.618], [9.904, 3.784, 8.538], [5.049, 2.598, 8.649], [1.813, 6.611, 13.256], [5.087, 13.214, 13.264], [8.193, 7.849, 0.27], [10.915, 10.906, 1.284], [11.624, 4.766, 5.596], [2.229, 12.325, 11.177], [2.603, 9.526, 11.787], [13.834, 12.475, 9.356]], "S": [[6.103, 7.36, 0.899], [11.881, 9.26, 2.485], [3.762, 5.736, 12.681], [7.566, 4.492, 2.865], [10.665, 4.541, 13.232], [11.843, 7.979, 13.579], [1.114, 7.879, 11.566], [9.755, 1.502, 11.537], [11.893, 3.798, 9.59], [4.782, 4.401, 9.973], [2.305, 2.453, 12.564], [9.82, 5.26, 6.868], [1.663, 11.192, 12.999], [1.004, 4.578, 10.365], [4.236, 13.303, 11.197], [6.577, 1.233, 9.687], [12.977, 6.557, 5.594], [0.586, 13.753, 10.74], [2.476, 10.587, 9.793], [8.31, 4.469, 9.968], [12.936, 6.042, 2.201], [9.55, 6.449, 1.338], [8.261, 7.234, 12.626], [0.201, 5.191, 13.89], [13.217, 2.139, 12.343], [4.066, 5.377, 2.927], [11.038, 7.009, 10.402], [4.424, 0.528, 14.396], [12.58, 2.928, 6.438], [7.225, 13.873, 12.91], [6.702, 3.128, 12.886], [9.381, 1.745, 7.824], [7.514, 1.293, 1.462], [2.583, 7.976, 0.319]], "Te": [[11.702, 13.969, 9.151], [4.189, 3.675, 1.188], [11.104, 13.327, 12.975], [13.626, 2.002, 2.057], [0.604, 8.974, 1.288], [0.152, 10.816, 5.411], [13.365, 10.122, 10.303], [2.956, 1.059, 8.952], [5.462, 13.333, 3.094], [7.968, 13.502, 6.229], [2.104, 5.539, 6.786], [6.42, 10.429, 8.427], [8.573, 12.053, 9.143], [7.704, 7.943, 8.596], [4.904, 10.982, 0.084], [3.845, 12.663, 5.194], [3.317, 9.548, 6.638], [0.988, 3.464, 3.598], [9.309, 7.908, 4.332], [9.253, 10.671, 11.475], [5.157, 9.419, 12.365], [0.85, 2.182, 7.632], [9.866, 10.201, 5.634], [9.672, 1.843, 3.906], [5.376, 13.491, 7.365], [5.57, 1.621, 4.798], [3.52, 8.619, 4.081], [11.127, 0.526, 0.691], [12.723, 11.438, 14.02], [0.733, 0.308, 0.518], [14.161, 6.579, 7.681], [0.954, 7.613, 3.667], [1.752, 12.968, 2.241], [3.796, 7.234, 8.092], [6.637, 7.518, 5.043], [0.898, 12.716, 7.272], [10.229, 13.161, 2.552], [11.76, 9.634, 8.083], [11.62, 13.583, 6.415], [11.293, 4.142, 3.053], [5.694, 3.88, 6.487], [13.773, 12.394, 3.374], [8.441, 10.401, 0.682], [1.478, 1.252, 5.117], [7.604, 11.573, 4.348]]}}, "structure_relaxed_by_dft": {"cubic_cell_side_angstrom": 14.581, "positions_angstrom": {"Ge": [[0.364, 3.709, 12.36], [9.917, 8.881, 9.842], [7.885, 2.612, 11.032], [11.537, 7.447, 1.272], [10.4, 6.668, 12.583], [3.044, 4.2, 11.343], [6.241, 2.891, 2.556], [10.908, 1.533, 6.25], [6.152, 6.369, 2.952], [6.642, 1.326, 14.057], [11.35, 3.213, 11.705], [9.988, 3.875, 8.599], [5.08, 2.627, 8.731], [1.805, 6.724, 13.198], [5.065, 13.442, 13.418], [8.217, 7.891, 0.336], [10.941, 10.977, 1.289], [11.747, 4.737, 5.623], [2.221, 12.455, 11.23], [2.669, 9.625, 11.747], [13.801, 12.52, 9.463]], "S": [[6.111, 7.464, 0.974], [11.854, 9.304, 2.522], [3.772, 5.794, 12.739], [7.514, 4.614, 3.244], [10.673, 4.572, 13.334], [11.785, 8.025, 13.709], [1.276, 7.912, 11.387], [9.807, 1.536, 11.599], [11.965, 3.863, 9.687], [4.851, 4.428, 10.073], [2.274, 2.559, 12.705], [9.953, 5.334, 6.91], [1.611, 11.215, 12.977], [1.03, 4.572, 10.38], [4.196, 13.519, 11.353], [6.624, 1.259, 9.744], [13.19, 6.46, 5.66], [0.57, 13.856, 10.743], [2.571, 10.777, 9.787], [8.366, 4.549, 10.007], [12.939, 6.043, 2.173], [9.518, 6.476, 1.47], [8.248, 7.245, 12.76], [0.106, 5.4, 13.818], [13.262, 2.214, 12.453], [4.057, 5.557, 2.93], [11.077, 7.042, 10.512], [4.511, 0.771, 14.511], [12.653, 2.912, 6.556], [7.24, 14.014, 13.034], [6.812, 3.242, 12.895], [9.446, 1.822, 7.947], [7.694, 1.56, 1.431], [2.509, 8.141, 0.189]], "Te": [[11.623, 13.947, 9.311], [4.384, 3.988, 1.101], [11.164, 13.517, 13.152], [0.094, 2.185, 1.639], [0.565, 9.142, 1.212], [14.444, 10.753, 5.384], [13.468, 10.115, 10.36], [2.988, 1.142, 9.101], [5.391, 13.492, 2.88], [7.704, 13.737, 6.42], [2.245, 5.302, 7.076], [6.331, 10.292, 8.588], [8.362, 12.032, 9.243], [7.854, 7.963, 8.525], [4.845, 11.159, 0.112], [4.338, 11.838, 4.886], [2.764, 9.428, 6.678], [2.249, 2.364, 3.341], [9.224, 8.249, 4.249], [9.211, 10.724, 11.547], [5.217, 9.665, 12.443], [1.016, 2.078, 7.451], [9.775, 10.412, 5.761], [9.668, 1.865, 4.065], [4.894, 13.416, 7.061], [5.402, 1.553, 4.696], [3.237, 8.515, 4.114], [11.602, 0.483, 0.829], [12.673, 11.42, 13.996], [0.918, 14.46, 0.272], [14.311, 6.293, 7.797], [0.682, 7.57, 3.443], [1.828, 13.01, 2.353], [3.905, 7.332, 8.064], [6.587, 7.785, 5.095], [0.712, 12.623, 7.307], [10.383, 13.287, 2.614], [11.815, 9.657, 8.198], [11.579, 13.631, 6.548], [11.351, 4.082, 3.117], [5.598, 3.817, 6.486], [13.765, 12.39, 3.318], [8.46, 10.477, 0.728], [1.303, 0.507, 5.179], [7.771, 11.976, 4.331]]}}, "run_times": ["melt and quench on a learned NEP in LAMMPS, and an anneal on PET-MAD-S 1.6, 6 runs (100 atoms): 2,060 to 2,204 s each on 4 vCPUs (AMD EPYC).", "r²SCAN+rVV10 relaxation in VASP, 6 runs (100 atoms): 733 to 1,807 s each on 16 vCPUs (AMD EPYC, Intel Xeon).", "r²SCAN response to a field in VASP, 3 runs (100 atoms): 1,658 to 3,695 s each on 16 vCPUs (AMD EPYC, Intel Xeon).", "r²SCAN+rVV10 force constants in VASP, 3 runs (100 atoms): 569 to 892 s each on 16 vCPUs (AMD EPYC, Intel Xeon).", "r²SCAN+rVV10 elastic constants in VASP, 6 runs (100 atoms): 828 to 1,270 s each on 16 vCPUs (AMD EPYC, Intel Xeon).", "HSE06 levels in VASP, 4 runs (100 atoms): 163 to 213 s each on 16 vCPUs (AMD EPYC, Intel Xeon).", "r²SCAN optical spectrum in VASP, 4 runs (100 atoms): 552 to 891 s each on 16 vCPUs (AMD EPYC, Intel Xeon).", "r²SCAN response to a field in VASP, with no result: 175 s on 16 vCPUs (AMD EPYC)."]}